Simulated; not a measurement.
{"formula": "ZrCoAu", "space_group": "Cmcm", "property": "magnetic ground state among collinear orders", "method": {"name": "r²SCAN", "program": "dft", "known_error": "On metals of V to Ni other than oxides and halides in our tests, it told rightly whether a magnet has a net moment or is an antiferromagnet in 82 of 96, made strong magnets' net moments 14% too large on average, and gave moments to 13 of 22 that have no magnetic order. Its competing phases and elements may have used any of our builds. Put on one zero, their energies agreed within 0.13 meV per atom in nine of ten, but about one magnetic run in fifty ended in another state."}, "notes": ["The moments are spins alone, and a site's is that within a sphere whose radius is about 0.4 of its atom's shortest bond.", "The values with spin–orbit coupling rest on a further run, with no atom moved and the spins started along c. All the others leave it out.", "r²SCAN puts the magnetic metals Cr, Fe and Co too low in energy beside many of their compounds, so one that has been made can seem unstable, most of all where that element is among its competing phases.", "Plain r²SCAN's moments in the antiferromagnetic metals that we tested were about right where the measured ones are large, but 1 to 2 μB too high where those are about 2 μB or less. Plain r²SCAN also gives moments, small or large, to many metals that have no magnetic order."], "caution": "Some of these results are doubtful; see the notes after them.", "structure": {"cell": {"a": 3.387, "b": 16.419, "c": 3.622}, "sites": [["Zr", "4c", 0, 0.1069, 0.25], ["Co", "4c", 0, 0.4578, 0.25], ["Au", "4c", 0, 0.2956, 0.25]], "relaxed_in": "r²SCAN", "starting_structure": "a calculated one from the Alexandria database"}, "values": {"magnetic_order": "antiferromagnetic", "kind_of_order_is_decided_in_this_method": false, "net_moment_μB_per_formula_unit": 0.0, "site_moments_μB": {"Zr": [0.14, -0.14], "Co": [1.31, -1.31]}, "with_spin_orbit": {"sizes_of_spin_moments_μB": {"Co": 1.3}}, "without_it_on_the_same_k_points": {"sizes_of_spin_moments_μB": {"Co": 1.31}}, "list_of_orders": [{"order": "the ground state's order (spins opposed in none of the Co–Co pairs at 2.28 Å, none at 3.39 Å, none at 7.24 Å and all at 7.26 Å)", "energy_meV_per_magnetic_atom": -2.0}, {"order": "parallel spins", "energy_meV_per_magnetic_atom": 0}, {"order": "spins opposed in none of the Co–Co pairs at 2.28 Å, half at 3.39 Å, none at 7.24 Å and 1/4 at 7.26 Å", "energy_meV_per_magnetic_atom": 17.2}, {"order": "spins opposed in none of the Co–Co pairs at 2.28 Å, all at 3.39 Å, none at 7.24 Å and half at 7.26 Å", "energy_meV_per_magnetic_atom": 36}, {"order": "spins opposed in all of the Co–Co pairs at 2.28 Å, none at 3.39 Å, none at 7.24 Å and none at 7.26 Å", "energy_meV_per_magnetic_atom": 120}]}, "ground_state": {"method": "r²SCAN", "program": "dft", "energy_above_hull_meV_per_atom": 51}, "notes_on_the_results": {"notes": ["By their coarse meshes of k-points, the list's energies can be several meV off.", "The magnetic order is undecided, since the lowest states are too close to rank with confidence. One of them has a net moment of 0.9 μB per formula unit, and the values are for another. Spins are parallel out to 7.24 Å, and opposed in all of the Co–Co pairs at 7.26 Å and in none at 7.68 Å. The spins form (010) layers 1.4 to 6.8 Å apart, two up and two down.", "This is the lowest state found from ten collinear starts. The list's distances and energies, per Co, are from rougher runs with fewer k-points, on the structure relaxed from parallel spins. With the two compared states relaxed and with the full k-points, this state lies 0.7 meV per Co below parallel spins. The list leaves out further states, from +68 up."]}}